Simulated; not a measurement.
{"formula": "MgSe", "space_group": "F-43m", "property": "point defect", "of": {"defect": "interstitial Se"}, "method": {"name": "r²SCAN+rVV10 supercell at one k-point, searched from several starting structures in PBEsol, corrected for its size, and set against HSE06's band edges", "program": "VASP 6.6.1, with our DFT code for the band edges and the permittivity, and pydefect 0.10.1 for the correction"}, "notes": ["Charges from +4 to −2 were calculated, in a supercell of 54 atoms whose images lie 12.6 Å apart. There, at one mean-value k-point, away from Γ, VASP relaxed 27 defect structures with PBEsol, and then, with r²SCAN+rVV10, the best at each charge that the defect held. A relaxation stops, often at its first step in the second functional, once it is predicted to gain under 4 meV more in the first or 8 meV in the second, and that gain is counted. One that runs out of steps may have up to 50 meV left. The size correction (after Kumagai and Oba) uses a static permittivity of 6.6.", "The remaining notes are on the crystal's structure and ground state.", "The gap in r²SCAN+rVV10 is typically 20 to 30% too narrow, by our tests."], "caution": "Some of these results are doubtful; see the notes after them.", "structure": {"cell": {"a": 5.928}, "sites": [["Mg", "4a", 0, 0, 0], ["Se", "4c", 0.25, 0.25, 0.25]], "relaxed_in": "r²SCAN+rVV10", "starting_structure": "a calculated one from the Open Quantum Materials Database"}, "values": {"host_band_gap_eV": 3.67, "stable_charges": [2, 1, 0, -2], "transition_levels": [{"charges": "+2/+1", "above_valence_band_eV": 0.17, "below_conduction_band_eV": 3.5}, {"charges": "+1/0", "above_valence_band_eV": 0.68, "below_conduction_band_eV": 2.99}, {"charges": "0/-2", "above_valence_band_eV": 3.46, "below_conduction_band_eV": 0.2}], "formation_energy_with_fermi_level_at_valence_band_top_eV": {"+3": 1.37, "+2": 0.7, "+1": 0.86, "0": 1.54, "-1": 5.51, "-2": 8.47}, "formation_energy_with_fermi_level_in_mid_gap_eV": 1.54, "growth_for_these_energies": {"favours_the_defect": "most", "chemical_potentials_from_elements_at_0_K_eV": {"Se": -0.11}, "in_equilibrium_with": ["solid MgSe₂ from the Materials Project"]}, "opposite_growth": {"chemical_potentials_from_elements_at_0_K_eV": {"Se": -2.9}, "in_equilibrium_with": ["elemental Mg"], "adds_to_formation_energy_eV": 2.78}, "unpaired_electrons": {"+2": 0, "+1": 1, "0": 0, "-2": 0}, "capture_of_a_carrier": {"charge_before": 1, "captures": "electron", "zero_phonon_line_eV": 2.99, "relaxation_energy_eV": 0.42, "mean_phonon_energy_meV": 33, "huang_rhys_factor": 12.7, "classical_barrier_to_nonradiative_capture_eV": 3.92, "emission_peak_if_radiative_eV": 2.57, "emission_width_at_300_K_eV": 0.37}}, "ground_state": {"method": "r²SCAN+rVV10", "program": "our DFT code", "energy_above_hull_meV_per_atom": 24, "magnetic_order": "none"}, "notes_on_the_results": {"notes": ["Aligned by the mean electrostatic potential, HSE06's valence-band top lies 0.34 eV below r²SCAN+rVV10's, and its conduction-band bottom 0.03 eV above r²SCAN+rVV10's, whose gap is 3.30 eV with the supercell's settings. Unless it is said below, a deep level stays put while those edges move, so its depth changes by that edge's shift.", "The level (0/−2) takes more than one electron at once (negative U), and there the charge −1 lies 0.50 eV higher.", "At a charge of −2, it has 4 Mg at 2.44 Å. At a charge of 0, it has 1 Se at 2.43 Å and 3 Mg at 2.45 to 2.67 Å, and one Se atom has moved 1.2 Å away from it. At a charge of +1, with one unpaired electron and 61% of the atoms' spin on two Se, it has 1 Se at 2.37 Å and 3 Mg at 2.55 to 2.78 Å, and one Se atom has moved 1.2 Å away from it. At a charge of +2, it has 2 Se at 2.43 Å and 1 Mg at 2.61 Å, and one Mg atom has moved 0.9 Å away from it.", "From its element at 0 K, whatever else that would form, it costs 0.11 eV less.", "At a charge of +1 the defect can capture an electron from the conduction-band bottom, which frees 2.99 eV. The atoms then move, by 3.0 amu^½ Å in mass-weighted distance, and give 0.42 eV to phonons, so the emission peaks at 2.57 eV. Of that relaxation, 0.16 eV is the correction for the cell's size, mostly for the ions' polarisation beyond it. The motion and its forces are only those within the cell. By the forces that set off that motion, the phonons' mean energy is 33 meV, and so the Huang–Rhys factor is 13. That makes the band 0.28 eV wide at half its height in the cold, and 0.37 eV at 300 K. The two states' parabolas cross 3.9 eV up, which is the classical barrier to capture without light. Any error in HSE06's gap passes into these energies. Stiff modes rule the phonons' mean energy, so the Huang–Rhys factor is a lower bound. In our tests in GaN, this method's emission peaks were 0.15 to 0.9 eV too low.", "That near the valence-band top, and at so high a charge, (+2/+1) may not lie in the gap at all, given the error of the correction for the cell's size. That near the conduction-band bottom, and at so high a charge, (0/−2) may not lie in the gap at all, given the error of the correction for the cell's size.", "With the Fermi level at the valence-band top, the formation energy is 2.43 eV at a charge of +4. By these runs that charge is never stable, and in a larger cell the defect may not keep it.", "At a charge of +3, where it isn't stable, the last carriers may be the band's own, which only so small a cell holds near the defect. The size correction reaches 2.7 eV, so the energy at a charge of +3 is less sure. The level (+2/+1) lies inside r²SCAN's own valence band, and would leave the gap if it moved with that edge to HSE06's. Each charge's spin was chosen at a k-point that splits degenerate levels, and in PBEsol unless another came close there, so a higher one may be the true one. Only the nearest neighbours are listed, so longer bonds may be left out. HSE06 often makes so wide a gap too narrow, by a few tenths of an eV or, in the widest, by over 2 eV, so levels may lie further from one edge or both than is given, and one just inside the true gap may be missed. The edges' error also passes into the formation energies of charged states, and of those with a shallow or localised carrier.", "The remaining notes are on the crystal's structure and ground state.", "The crystal lies 24 meV per atom above another structure of this formula, a measured one (COD 9008673) in space group Fm-3m."], "on_the_method": {"known_error": "This sort of defect wasn't checked systematically, but donors' levels deeper than 0.1 eV were 0.4 eV from measured ones on average, and anion vacancies' 0.6 eV; formation energies were 0.5 eV off for Schottky and Frenkel pairs, nearly all in halides, and a like calculation of neutral oxygen vacancies was 0.8 eV off."}}, "run_times": {"this_property": ["Our DFT code, r²SCAN single point, 2 runs (2 atoms): 3 s (9×9×9 k-mesh) and 4 s (6×6×6 k-mesh) on 4 vCPUs (AMD EPYC).", "Our DFT code, r²SCAN single point with band energies, 2 runs (2 atoms, 6×6×6 k-mesh): 3 s (bands at 45 k-points) and 5 s (bands at 2 k-points) on 4 vCPUs (AMD EPYC).", "Our DFT code, HSE06 single point with band energies (2 atoms, 5×5×5 k-mesh, bands at 2 k-points): 7 s on 16 vCPUs (AMD EPYC).", "Our DFT code, r²SCAN single point with band energies (2 atoms, 7×7×7 k-mesh, bands at 4 k-points): 3 s on 4 vCPUs (Intel Xeon 6975P-C).", "Our DFT code, r²SCAN DFPT Γ-point phonons, permittivity and Born charges with their ground state (2 atoms, 6×6×6 k-mesh, further k-points of its own for the field's response): 8 s on 4 vCPUs (Intel Xeon Platinum 8488C).", "pydefect, finite-size charge corrections, 28 runs: 1 to 3 s each on 4 vCPUs, summing to 66 s.", "Its runs, timed or not, include those on the perfect crystal, and any on an element, but not those behind its hull of competing phases."]}}